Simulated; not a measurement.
{"formula": "CaMgSiO4", "space_group": "Pnma", "property": "vacancy", "of": {"defect": "Si vacancy", "charge": 0}, "method": {"name": "r²SCAN supercell, relaxed in a fixed cell", "program": "dft", "known_error": "In 25 pure metals the vacancy's energy was 0.3 eV from the measured one on average and up to 1.1 eV off, and five vacancies other than O's in compounds with a gap were 0.2 to 1.1 eV too low; no alloy or metallic compound was checked, and of magnetic compounds only two oxides, whose O vacancies were 0.3 and 0.9 eV too high."}, "notes": ["It is in a supercell of 112 atoms that repeats every 11.5 Å.", "In the compound the chemical potential of Si is at most its element's, and wherever it is lower, the vacancy costs less by as much.", "Only the neutral defect was calculated, though in a crystal with a gap a charged one may cost less.", "The remaining notes are on the crystal's structure and ground state.", "The gap in r²SCAN is typically 20 to 30% too narrow, by our tests."], "caution": "Some of these results are doubtful; see the notes after them.", "structure": {"cell": {"a": 11.091, "b": 6.366, "c": 4.815}, "sites": [["Ca", "4c", 0.2236, 0.25, 0.4777], ["Mg", "4a", 0, 0, 0], ["Si", "4c", 0.4194, 0.25, 0.911], ["O", "4c", 0.0518, 0.25, 0.7476], ["O", "4c", 0.4232, 0.25, 0.2469], ["O", "8d", 0.1469, 0.5448, 0.2723]], "relaxed_in": "r²SCAN", "starting_structure": "a measured one from the Crystallography Open Database"}, "values": {"formation_energy_with_its_atom_put_in_its_element_eV": 13.05, "element_as": "Si (space group Fd-3m)", "change_of_net_moment_muB": 0.0}, "ground_state": {"method": "r²SCAN", "program": "dft", "energy_above_hull_meV_per_atom": 0, "magnetic_order": "none"}, "notes_on_the_results": {"notes": ["Those differ slightly, which adds to the error of any difference between the runs, and can by itself fail a check.", "With no atom moved, it would take 17.97 eV in a run without spin, and perhaps far less with spin.", "Relaxing moves the nearest atoms: 4 O by between 0.92 Å inwards and 0.68 Å outwards. That counts only the distance from the site, and the whole move is up to 1.57 Å. The distances that shorten by 0.4 Å or more, to under 3.6 Å, are 2 O–O from 2.74 to 1.46 Å, 1 Ca–O from 4.31 to 2.78 Å, 1 Ca–O from 4.00 to 3.25 Å, 2 Ca–O from 3.80 to 3.31 Å, 2 Mg–O from 4.02 to 3.05 Å, 2 O–O from 3.32 to 2.91 Å and 2 more, which may include new bonds.", "The crystal's gap in r²SCAN is 5.46 eV, and the vacancy leaves 6.0 electrons in it, about 1.3 eV above the valence band, and 2.0 electrons in it, about 1.8 eV above the valence band, and 2.0 empty states in it, about 4.9 eV above the valence band.", "A learned potential (PET-OMat) gave DFT its first guess. It also pushed the atoms around this vacancy to look for other minima, and the lowest that it reached in that way led DFT to a higher form. Nine further starting structures for DFT had a new bond or two between the vacancy's anions, or one anion moved into the empty site. One of the first kind gave the lowest form. Also relaxed: the same site from a pushed guess, 0.38 eV higher (its largest move is O's 1.49 Å, its shortest new contact is O–O at 1.46 Å and its highest filled level lies about 1.5 eV above the valence band); the same site from a starting structure with an anion in the empty site, 0.42 eV higher (its largest move is O's 1.56 Å, its shortest new contact is O–O at 1.45 Å and its highest filled level lies about 2.0 eV above the valence band); the same site from a starting structure with bonded anions, 0.67 eV higher (its largest move is O's 1.61 Å, its shortest new contact is O–O at 1.40 Å and its highest filled level lies about 1.2 eV above the valence band); the same site from a starting structure with an anion in the empty site, 0.84 eV higher; the same site from a starting structure with bonded anions, 0.88 eV higher; the same site from its first guess, 1.18 eV higher; the same site from a starting structure with bonded anions, 1.35 eV higher; the same site from a starting structure with bonded anions, 1.91 eV higher.", "The remaining notes are on the crystal's structure and ground state.", "Learned potentials relaxed some other structures of this formula and put them higher, and DFT didn't calculate them, so one may still be lower."]}, "run_times": {"this_property": ["The learned potential PET-OMat, relaxations of a supercell with a vacancy (111 atoms, 1 defect position): 2.2 min on 16 vCPUs (AMD EPYC).", "r²SCAN relaxation in a fixed cell, 17 runs (4 k-points): from 24 s (111 atoms, 7 steps) to 4.2 min (111 atoms, spin-polarised, 11 steps) on 16 vCPUs, summing to 28 min.", "r²SCAN single point, 25 runs (111 atoms): from 31 s to 96 s (both of those: 4 k-points, spin-polarised) on 16 vCPUs (Intel Xeon), summing to 20 min.", "r²SCAN single point, 2 runs (28 atoms): 19 s (16 k-points) and 21 s (64 k-points) on 4 vCPUs (Intel Xeon 6975P-C).", "r²SCAN single point, 3 runs (111 atoms, 4 k-points, spin-polarised): 2.2 to 4.7 min each on 16 vCPUs (Intel Xeon), summing to 11 min.", "Together these used 16 vCPU-hours.", "Its runs, timed or not, include those on the perfect crystal, but not any shared ones behind its element's energy."]}}